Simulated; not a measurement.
{"material": "PbHfO₃/La₀.₅Bi₀.₅Al₀.₂₅Lu₀.₇₅O₃ on PbHfO₃(001)", "family": "junctions of perovskite oxides", "design": {"substrate": "PbHfO3", "face": "001", "first": "PbHfO3", "second": "La0.5Bi0.5Al0.25Lu0.75O3"}, "junction": "PbHfO₃/La₀.₅Bi₀.₅Al₀.₂₅Lu₀.₇₅O₃ on PbHfO₃(001)", "structure": "perovskite", "substrate": "PbHfO₃", "face": "(001)", "method": {"program": "dft", "version": "0.2.0 for most permittivities and relaxations of superlattices for the spin–orbit shift of a valence edge with Lu 4f", "settings": "PAW at 520 eV. Each layer is relaxed in r²SCAN as a strained bulk crystal. Its band edges are those of a dielectric-dependent hybrid, which is PBE0 with its share of exact exchange set once to the inverse of the layer's electronic permittivity in r²SCAN. r²SCAN adds the shifts from a finer k-mesh and from spin–orbit coupling. The potentials at the atoms of an r²SCAN superlattice line up the two layers, whose middles are held while the interfaces relax, and the barriers are the mean of its two interfaces'. Its mesh is 2×2×2 wherever r²SCAN's shifts on that are within 0.02 eV of those on the hybrids' usual mesh."}, "check_against_measurements": {"summary": "The barrier for holes was compared with five measured junctions (Schafranek et al., 2011; Treske et al., 2015; Baniecki et al., 2017; Kim et al., 2019; Hoffmann et al., 2026), which are too few for a verdict. Two of the five are photoemission values that their authors think 0.3 and 0.4 eV too small, and two more junctions were left out since laboratories disagree. Its mean error was 0.58 eV in a value, more than the measured values' mean size of 0.34 eV, and 0.43 eV in a change between two junctions, which beats predicting no change (0.73 eV) only through one of the five. Two barriers calculated as 1.1 eV were measured as 0.16 and 0.30 eV, and one calculated as −0.54 eV as 0.15 eV. HSE06, which hadn't been chosen beforehand, did better on the same five, with 0.37 eV in a value and 0.16 eV in a change. The barrier for electrons did worse than predicting no change, with a mean error of 1.2 eV on six junctions, whose values were derived from valence offsets and gaps, or from tunnelling fits that their authors call underestimates (Kim et al., 2017 and 2019; Cho et al., 2021). Alloys and the gaps are unchecked.", "properties": {"barrier for holes": {"bar": "missed, with too few cases, an error in a change of 0.43 eV, against a bar of 0.35 and 0.73 for predicting no change, and an error in a value of 0.58 eV, against a bar of 0.17", "least_change_taken_as_resolved": "0.75 eV"}}, "failed": {"barrier for electrons": "an error in a change of 0.83 eV, against a bar of 0.13 and 0.27 for predicting no change"}}, "warnings": "An alloy is one small ordered cell, the interfaces are undoped, and the atoms don't vibrate. Whether a layer could be grown, or would relax its strain, separate or take another structure, is untested. Each bulk layer keeps a centre of inversion, so a ferroelectric is calculated unpolarised. The superlattice's free planes can polarise. In five junctions with a titanate, barring their moves in the plane changed the r²SCAN line-up by up to 0.05 eV. Relaxed in the DFT code's r²SCAN, eleven alloys' lattice constants lay from 0.1% below to 0.8% above the interpolated ones, so an alloy's strains can be out by that much. Two B cations in equal amounts are in rock-salt order, whose gap may be far from a random alloy's. The layers share an AO plane at one interface and a BO₂ plane at the other, and the barriers are the mean of the two. Those planes leave no charge even where the cations' valences differ, so any electron gas is left out.", "definitions": "The barrier for electrons is the second layer's conduction edge less the first's, and that for holes is the first's valence edge less the second's. Of the four methods, the last is the result. The substrate only sets the lattice in the plane. Strain is positive under tension, against a lattice that in an alloy is interpolated linearly between calculated ones.", "barriers_from_the_first_layer_into_the_second_eV": {"r²SCAN": {"electrons": 0.483, "holes": -0.228}, "HSE06": {"electrons": 0.535, "holes": -0.072}, "dielectric-dependent hybrid": {"electrons": 0.632, "holes": 0.088}, "that hybrid with spin–orbit coupling": {"electrons": 0.645, "holes": 0.077}}, "calculated_alignment": "between straddling and staggered, as one barrier is under 0.1 eV", "layers": [{"material": "PbHfO₃", "is_an_ordered_model_of_an_alloy": false, "strains_along_the_cell_vectors_in_the_plane_percent": [0.0, 0.0], "principal_strains_in_the_plane_percent": [0.0, 0.0], "strain_along_the_growth_percent": -0.1, "mean_bonds_A": {"Hf–O": 2.089}, "mean_B_O_B_angles_degrees": {"in the plane": 159.4, "across the plane": 159.1}, "electronic_permittivity_r2scan": 5.77, "share_of_exact_exchange": 0.173, "orbitals_of_the_edges_r2scan": {"valence": {"O 2p": 0.765, "Pb 6s": 0.226}, "conduction": {"O 2s": 0.151, "O 2p": 0.065, "Hf 5s": 0.009, "Hf 6s": 0.007, "Hf 5d": 0.074, "Pb 6p": 0.692}}, "gap_eV": {"r²SCAN": 3.124, "HSE06": 3.696, "dielectric-dependent hybrid": 3.843, "that hybrid with spin–orbit coupling": 3.484}, "structure_before_relaxing_A": {"symbols": ["O", "O", "O", "O", "O", "O", "O", "O", "O", "O", "O", "O", "Hf", "Hf", "Hf", "Hf", "Pb", "Pb", "Pb", "Pb"], "cell": [[5.814, 0.0, 0.0], [0.0, 5.814, 0.0], [0.0, 0.0, 8.222]], "positions": [[1.30815, 1.59885, -0.205556], [4.21515, 1.30815, 0.205556], [1.59885, 4.50585, -0.205556], [4.50585, 4.21515, 0.205556], [0.290692, 0.0, 2.0555], [2.616308, 2.907, 2.0555], [1.30815, 1.59885, 4.316556], [4.21515, 1.30815, 3.905444], [1.59885, 4.50585, 4.316556], [4.50585, 4.21515, 3.905444], [-0.290692, 0.0, 6.1665], [3.197692, 2.907, 6.1665], [0.0, 0.0, 0.0], [2.907, 2.907, 0.0], [0.0, 0.0, 4.111], [2.907, 2.907, 4.111], [2.907, 0.0, 2.0555], [0.0, 2.907, 2.0555], [2.907, 0.0, 6.1665], [0.0, 2.907, 6.1665]]}, "structure_after_relaxing_A": {"symbols": ["O", "O", "O", "O", "O", "O", "O", "O", "O", "O", "O", "O", "Hf", "Hf", "Hf", "Hf", "Pb", "Pb", "Pb", "Pb"], "cell": [[5.814, 0.0, 0.0], [0.0, 5.814, 0.0], [0.0, 0.0, 8.213996]], "positions": [[1.283316, 1.622323, 7.927614], [4.190316, 1.284677, 0.286381], [1.623684, 4.529323, 7.927614], [4.530684, 4.191677, 0.286381], [0.377226, 0.03562, 2.053499], [2.529774, 2.94262, 2.053499], [1.283316, 1.622323, 4.393379], [4.190316, 1.284677, 3.820616], [1.623684, 4.529323, 4.393379], [4.530684, 4.191677, 3.820616], [5.436774, -0.03562, 6.160497], [3.284226, 2.87138, 6.160497], [0.0, -0.0, 0.0], [2.907, 2.907, 0.0], [0.0, -0.0, 4.106998], [2.907, 2.907, 4.106998], [2.946276, -0.061024, 2.053499], [-0.039276, 2.845976, 2.053499], [2.867724, 0.061024, 6.160497], [0.039276, 2.968024, 6.160497]]}}, {"material": "La₀.₅Bi₀.₅Al₀.₂₅Lu₀.₇₅O₃", "is_an_ordered_model_of_an_alloy": true, "strains_along_the_cell_vectors_in_the_plane_percent": [0.87, 0.87], "principal_strains_in_the_plane_percent": [0.87, 0.87], "strain_along_the_growth_percent": 1.6, "mean_bonds_A": {"Al–O": 1.965, "Lu–O": 2.203}, "warning": "The check against measurements took every spin–orbit shift from r²SCAN, so it doesn't test this layer's valence edge's, which is the hybrid's own.", "spin_orbit_shift_of_the_valence_edge": {"method": "the dielectric-dependent hybrid, in the DFT code's", "k_mesh": [2, 2, 2], "eV": 0.002}, "mean_B_O_B_angles_degrees": {"in the plane": 149.5, "across the plane": 147.8}, "electronic_permittivity_r2scan": 4.76, "share_of_exact_exchange": 0.21, "orbitals_of_the_edges_r2scan": {"valence": {"O 2p": 0.756, "Lu 4f": 0.19, "La 5d": 0.006, "Bi 6s": 0.029, "Bi 6p": 0.01}, "conduction": {"O 2s": 0.087, "O 2p": 0.095, "Lu 6s": 0.033, "Lu 5d": 0.159, "La 6s": 0.062, "La 5d": 0.063, "La 4f": 0.016, "Bi 6s": 0.024, "Bi 6p": 0.453}}, "gap_eV": {"r²SCAN": 3.378, "HSE06": 4.159, "dielectric-dependent hybrid": 4.563, "that hybrid with spin–orbit coupling": 4.206}, "structure_before_relaxing_A": {"symbols": ["O", "O", "O", "O", "O", "O", "O", "O", "O", "O", "O", "O", "Al", "Lu", "Lu", "Lu", "La", "Bi", "La", "Bi"], "cell": [[5.814, 0.0, 0.0], [0.0, 5.814, 0.0], [0.0, 0.0, 8.108869]], "positions": [[1.30815, 1.59885, -0.202735], [4.21515, 1.30815, 0.202735], [1.59885, 4.50585, -0.202735], [4.50585, 4.21515, 0.202735], [0.290681, 0.0, 2.027217], [2.616319, 2.907, 2.027217], [1.59885, 1.30815, 4.257169], [4.50585, 1.59885, 3.851699], [1.30815, 4.21515, 4.257169], [4.21515, 4.50585, 3.851699], [-0.290681, 0.0, 6.081651], [3.197681, 2.907, 6.081651], [0.0, 0.0, 0.0], [2.907, 2.907, 0.0], [0.0, 0.0, 4.054434], [2.907, 2.907, 4.054434], [2.907, 0.0, 2.027217], [0.0, 2.907, 2.027217], [2.907, 0.0, 6.081651], [0.0, 2.907, 6.081651]]}, "structure_after_relaxing_A": {"symbols": ["O", "O", "O", "O", "O", "O", "O", "O", "O", "O", "O", "O", "Al", "Lu", "Lu", "Lu", "La", "Bi", "La", "Bi"], "cell": [[5.814, 0.0, 0.0], [0.0, 5.814, 0.0], [0.081901, -0.197757, 8.28132]], "positions": [[1.568795, 1.040885, 7.879763], [4.548385, 1.42207, 0.34043], [1.347516, 4.194173, 7.94089], [4.327107, 4.575358, 0.401557], [0.526919, 0.211047, 1.902977], [2.360611, 2.600565, 2.064547], [1.935047, 0.905083, 4.498592], [4.720617, 1.672188, 3.568254], [1.175284, 3.944055, 4.713066], [3.960854, 4.71116, 3.782728], [5.368982, -0.408804, 6.378343], [3.53529, 3.015678, 6.216774], [-0.0, 0.0, -0.0], [2.907, 2.907, 0.0], [0.040951, -0.098879, 4.14066], [2.947951, 2.808121, 4.14066], [3.032392, 0.079127, 2.021398], [0.055716, 2.437424, 1.876818], [2.863509, -0.276884, 6.259922], [0.026185, 3.178818, 6.404502]]}}], "superlattice": {"thicknesses_A": {"La₀.₅Bi₀.₅Al₀.₂₅Lu₀.₇₅O₃": 22.8, "PbHfO₃": 26.7}, "atoms_held": [1, 3, 6, 8, 11, 14, 17, 20, 23, 26, 29, 31, 34, 36, 39, 42, 45, 48, 51, 53, 56, 59, 63, 66, 70, 73, 76, 79, 82, 85, 89, 92, 95, 98, 102, 105, 108, 111, 115, 118], "structure_before_relaxing_A": {"symbols": ["O", "O", "O", "O", "O", "O", "O", "O", "O", "O", "O", "O", "O", "O", "O", "O", "O", "O", "O", "O", "O", "O", "O", "O", "O", "O", "O", "O", "O", "O", "O", "O", "O", "Al", "Al", "Al", "Lu", "Lu", "Lu", "Lu", "Lu", "Lu", "Lu", "Lu", "La", "La", "La", "Bi", "Bi", "Bi", "La", "La", "Bi", "Bi", "Bi", "O", "O", "O", "O", "O", "O", "O", "O", "O", "O", "O", "O", "O", "O", "O", "O", "O", "O", "O", "O", "O", "O", "O", "O", "O", "O", "O", "O", "O", "O", "O", "O", "O", "O", "O", "O", "O", "O", "O", "Hf", "Hf", "Hf", "Hf", "Hf", "Hf", "Hf", "Hf", "Hf", "Hf", "Hf", "Hf", "Hf", "Pb", "Pb", "Pb", "Pb", "Pb", "Pb", "Pb", "Pb", "Pb", "Pb", "Pb", "Pb", "Pb"], "cell": [[5.814, 0.0, 0.0], [0.0, 5.814, 0.0], [0.225228, -0.543832, 49.469117]], "positions": [[1.712122, 0.69481, 49.06756], [1.568795, 1.040885, 7.879763], [1.650696, 0.843128, 16.161083], [4.630286, 1.224313, 8.62175], [4.712187, 1.026556, 16.90307], [1.490843, 3.848098, 49.128687], [1.347516, 4.194173, 7.94089], [1.429417, 3.996416, 16.22221], [4.409008, 4.377601, 8.682877], [4.490909, 4.179844, 16.964197], [0.526919, 0.211047, 1.902977], [0.60882, 0.01329, 10.184297], [0.690721, -0.184467, 18.465617], [2.360611, 2.600565, 2.064547], [2.442512, 2.402808, 10.345867], [2.524413, 2.205051, 18.627187], [1.935047, 0.905083, 4.498592], [2.016948, 0.707326, 12.779912], [2.098849, 0.509569, 21.061232], [4.720617, 1.672188, 3.568254], [4.802518, 1.474431, 11.849574], [4.884419, 1.276674, 20.130894], [1.175284, 3.944055, 4.713066], [1.257185, 3.746298, 12.994386], [1.339086, 3.548541, 21.275706], [3.960854, 4.71116, 3.782728], [4.042755, 4.513403, 12.064048], [4.124656, 4.315646, 20.345368], [5.368982, 5.405196, 6.378343], [5.450883, 5.207439, 14.659663], [3.53529, 3.015678, 6.216774], [3.617191, 2.817921, 14.498094], [3.699092, 2.620164, 22.779414], [-0.0, 0.0, -0.0], [0.081901, 5.616243, 8.28132], [0.163802, 5.418486, 16.56264], [2.988901, 2.709243, 8.28132], [3.070802, 2.511486, 16.56264], [0.040951, 5.715121, 4.14066], [0.122852, 5.517364, 12.42198], [0.204753, 5.319607, 20.7033], [2.947951, 2.808121, 4.14066], [3.029852, 2.610364, 12.42198], [3.111753, 2.412607, 20.7033], [3.032392, 0.079127, 2.021398], [3.114293, 5.69537, 10.302718], [3.196194, 5.497613, 18.584038], [0.055716, 2.437424, 1.876818], [0.137617, 2.239667, 10.158138], [0.219518, 2.04191, 18.439458], [2.863509, 5.537116, 6.259922], [2.94541, 5.339359, 14.541242], [5.840185, 3.178818, 6.404502], [0.108086, 2.981061, 14.685822], [0.189987, 2.783304, 22.967142], [1.508544, 1.078491, 24.540747], [1.508544, 1.078491, 32.754743], [1.508544, 1.078491, 40.968739], [4.415544, 0.740845, 25.11351], [4.415544, 0.740845, 33.327506], [4.415544, 0.740845, 41.541502], [4.190316, 1.284677, 0.286381], [1.848912, 3.985491, 24.540747], [1.848912, 3.985491, 32.754743], [1.848912, 3.985491, 40.968739], [4.755912, 3.647845, 25.11351], [4.755912, 3.647845, 33.327506], [4.755912, 3.647845, 41.541502], [4.530684, 4.191677, 0.286381], [0.602454, 5.305788, 26.880628], [0.602454, 5.305788, 35.094624], [0.602454, 5.305788, 43.30862], [2.755002, 2.398788, 26.880628], [2.755002, 2.398788, 35.094624], [2.755002, 2.398788, 43.30862], [1.508544, 1.078491, 29.220508], [1.508544, 1.078491, 37.434504], [1.508544, 1.078491, 45.6485], [4.415544, 0.740845, 28.647745], [4.415544, 0.740845, 36.861741], [4.415544, 0.740845, 45.075737], [1.848912, 3.985491, 29.220508], [1.848912, 3.985491, 37.434504], [1.848912, 3.985491, 45.6485], [4.755912, 3.647845, 28.647745], [4.755912, 3.647845, 36.861741], [4.755912, 3.647845, 45.075737], [5.662002, 5.234548, 22.77363], [5.662002, 5.234548, 30.987626], [5.662002, 5.234548, 39.201622], [5.662002, 5.234548, 47.415618], [3.509454, 2.327548, 30.987626], [3.509454, 2.327548, 39.201622], [3.509454, 2.327548, 47.415618], [0.225228, 5.270168, 24.827129], [0.225228, 5.270168, 33.041125], [0.225228, 5.270168, 41.255121], [3.132228, 2.363168, 24.827129], [3.132228, 2.363168, 33.041125], [3.132228, 2.363168, 41.255121], [2.907, 2.907, 0.0], [0.225228, 5.270168, 28.934127], [0.225228, 5.270168, 37.148123], [0.225228, 5.270168, 45.362119], [3.132228, 2.363168, 28.934127], [3.132228, 2.363168, 37.148123], [3.132228, 2.363168, 45.362119], [3.171504, 5.209144, 26.880628], [3.171504, 5.209144, 35.094624], [3.171504, 5.209144, 43.30862], [0.185952, 2.302144, 26.880628], [0.185952, 2.302144, 35.094624], [5.999952, 2.302144, 43.30862], [3.092952, 5.331192, 22.77363], [3.092952, 5.331192, 30.987626], [3.092952, 5.331192, 39.201622], [3.092952, -0.482808, 47.415618], [0.264504, 2.424192, 30.987626], [0.264504, 2.424192, 39.201622], [0.264504, 2.424192, 47.415618]]}, "structure_after_relaxing_A": {"symbols": ["O", "O", "O", "O", "O", "O", "O", "O", "O", "O", "O", "O", "O", "O", "O", "O", "O", "O", "O", "O", "O", "O", "O", "O", "O", "O", "O", "O", "O", "O", "O", "O", "O", "Al", "Al", "Al", "Lu", "Lu", "Lu", "Lu", "Lu", "Lu", "Lu", "Lu", "La", "La", "La", "Bi", "Bi", "Bi", "La", "La", "Bi", "Bi", "Bi", "O", "O", "O", "O", "O", "O", "O", "O", "O", "O", "O", "O", "O", "O", "O", "O", "O", "O", "O", "O", "O", "O", "O", "O", "O", "O", "O", "O", "O", "O", "O", "O", "O", "O", "O", "O", "O", "O", "O", "Hf", "Hf", "Hf", "Hf", "Hf", "Hf", "Hf", "Hf", "Hf", "Hf", "Hf", "Hf", "Hf", "Pb", "Pb", "Pb", "Pb", "Pb", "Pb", "Pb", "Pb", "Pb", "Pb", "Pb", "Pb", "Pb"], "cell": [[5.814, 0.0, 0.0], [0.0, 5.814, 0.0], [0.225228, -0.543832, 49.469117]], "positions": [[1.610634, 0.948679, 49.224486], [1.568795, 1.040885, 7.879763], [1.666113, 0.833268, 16.151512], [4.630286, 1.224313, 8.62175], [4.719695, 1.055687, 16.887565], [1.732247, 3.958176, 49.353681], [1.347516, 4.194173, 7.94089], [1.415356, 3.993957, 16.22523], [4.409008, 4.377601, 8.682877], [4.465777, 4.203784, 16.946463], [0.468585, 0.20949, 1.876284], [0.60882, 0.01329, 10.184297], [0.661043, -0.186466, 18.429857], [2.473569, 2.662101, 1.97418], [2.442512, 2.402808, 10.345867], [2.518162, 2.190555, 18.613317], [1.930974, 0.925565, 4.411199], [2.016948, 0.707326, 12.779912], [2.020027, 0.509973, 20.925888], [4.731554, 1.708077, 3.555429], [4.802518, 1.474431, 11.849574], [4.82719, 1.236248, 20.116865], [1.188623, 3.98077, 4.711142], [1.257185, 3.746298, 12.994386], [1.172185, 3.387516, 21.053667], [3.938683, 4.746713, 3.735323], [4.042755, 4.513403, 12.064048], [4.066688, 4.289692, 20.314999], [5.357596, 5.413045, 6.364747], [5.450883, 5.207439, 14.659663], [3.523765, 3.027879, 6.19503], [3.617191, 2.817921, 14.498094], [3.658272, 2.420534, 22.844837], [0.058218, -0.114244, -0.034478], [0.081901, 5.616243, 8.28132], [0.149688, 5.431942, 16.548516], [2.988901, 2.709243, 8.28132], [3.067333, 2.520129, 16.556549], [0.012988, 5.736308, 4.11988], [0.122852, 5.517364, 12.42198], [0.171323, 5.268991, 20.611445], [2.957514, 2.832185, 4.106263], [3.029852, 2.610364, 12.42198], [3.08211, 2.411575, 20.700718], [2.983467, 0.110041, 1.981992], [3.114293, 5.69537, 10.302718], [3.153158, 5.519666, 18.538181], [0.052994, 2.408865, 1.792516], [0.137617, 2.239667, 10.158138], [0.208387, 2.053012, 18.470094], [2.835415, 5.548252, 6.228347], [2.94541, 5.339359, 14.541242], [5.83539, 3.19627, 6.388579], [0.108086, 2.981061, 14.685822], [0.183569, 2.73343, 22.852321], [1.747371, 0.791892, 24.556128], [1.508544, 1.078491, 32.754743], [1.541718, 1.027466, 40.986781], [4.60635, 0.895647, 25.173456], [4.415544, 0.740845, 33.327506], [4.405591, 0.703637, 41.509491], [4.43226, 1.448708, 0.352455], [1.527882, 3.634375, 24.504016], [1.848912, 3.985491, 32.754743], [1.820223, 3.931996, 40.99262], [4.565627, 3.791309, 25.240806], [4.755912, 3.647845, 33.327506], [4.778238, 3.604977, 41.51442], [4.402176, 4.47539, 0.310444], [0.622218, 5.102828, 26.903089], [0.602454, 5.305788, 35.094624], [0.511125, 5.136321, 43.363812], [2.749342, 2.46355, 26.904034], [2.755002, 2.398788, 35.094624], [2.856119, 2.206736, 43.340427], [1.570003, 1.016795, 29.245117], [1.508544, 1.078491, 37.434504], [1.548665, 1.005973, 45.683196], [4.486166, 0.808354, 28.665579], [4.415544, 0.740845, 36.861741], [4.407178, 0.673208, 45.221282], [1.784335, 3.922881, 29.270874], [1.848912, 3.985491, 37.434504], [1.858376, 3.941676, 45.665552], [4.664731, 3.739206, 28.63376], [4.755912, 3.647845, 36.861741], [4.777788, 3.593828, 45.188582], [5.628611, 4.931711, 22.846713], [5.667646, 5.178906, 30.995324], [5.662002, 5.234548, 39.201622], [5.7604, 5.363508, 47.573101], [3.519237, 2.421699, 30.996816], [3.509454, 2.327548, 39.201622], [3.44986, 2.207006, 47.462647], [0.221833, 5.319556, 24.894969], [0.225228, 5.270168, 33.041125], [0.225843, 5.285849, 41.275419], [3.122687, 2.302946, 24.858036], [3.132228, 2.363168, 33.041125], [3.139018, 2.375734, 41.255261], [2.925516, 3.050237, -0.012551], [0.23327, 5.30364, 28.958366], [0.225228, 5.270168, 37.148123], [0.232363, 5.214467, 45.480144], [3.124222, 2.337602, 28.946546], [3.132228, 2.363168, 37.148123], [3.13895, 2.378971, 45.405851], [3.22342, 5.138409, 26.923453], [3.171504, 5.209144, 35.094624], [3.181332, 5.468755, 43.370674], [0.155751, 2.525339, 26.89337], [0.185952, 2.302144, 35.094624], [6.000362, 2.553088, 43.339256], [3.04674, 5.25458, 22.627797], [3.08399, 5.224944, 30.988585], [3.092952, 5.331192, 39.201622], [3.111507, -0.397083, 47.479069], [0.263657, 2.458364, 31.006813], [0.264504, 2.424192, 39.201622], [0.299214, 2.067453, 47.522717]]}}, "run_times": ["r²SCAN relaxation of a strained layer in the DFT code, 4 runs (20 atoms): 68 to 167 s each on 16 vCPUs (AMD EPYC, Intel Xeon).", "r²SCAN bands and permittivity of a strained layer in the DFT code, 2 runs (20 atoms): 128 to 187 s each on 16 vCPUs (Intel Xeon).", "r²SCAN, HSE06, dielectric-dependent hybrid and spin–orbit levels of a strained layer in the DFT code, 2 runs (20 atoms): 195 to 294 s each on 16 vCPUs (AMD EPYC, Intel Xeon).", "r²SCAN relaxation of the superlattice (120 atoms): 478 s on 16 vCPUs (Intel Xeon).", "r²SCAN levels of a strained layer in the DFT code, without and with spin–orbit coupling (20 atoms): 10 s on 32 vCPUs (AMD EPYC).", "dielectric-dependent hybrid levels of a strained layer in the DFT code, without and with spin–orbit coupling (20 atoms): 149 s on 32 vCPUs (Intel Xeon)."]}